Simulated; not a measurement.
{"formula": "SrAl2GeO6", "space_group": "C2/c", "property": "point defect", "of": {"defect": "Si on Al's site"}, "method": {"name": "r²SCAN supercell at one k-point, searched from several starting structures in PBEsol, corrected for its size, and set against HSE06's band edges", "program": "VASP 6.6.1, with our DFT code for the band edges and the permittivity, and pydefect 0.10.1 for the correction"}, "notes": ["Charges from +1 to −1 were calculated, in a supercell of 80 atoms whose images lie 10.2 Å apart. There, at one mean-value k-point, away from Γ, VASP relaxed twelve defect structures with PBEsol, and then, with r²SCAN, the best at each charge that the defect held. A relaxation stops, often at its first step in the second functional, once it is predicted to gain under 4 meV more in the first or 8 meV in the second, and that gain is counted. One that runs out of steps may have up to 50 meV left. The size correction (after Kumagai and Oba) uses a static permittivity of 6.3 to 8.3 by axis.", "The remaining notes are on the crystal's structure and ground state.", "The gap in r²SCAN is typically 20 to 30% too narrow, by our tests."], "caution": "Some of these results are doubtful; see the notes after them.", "structure": {"cell": {"a": 9.625, "b": 10.931, "c": 5.618, "beta": 110.07}, "sites": [["Sr", "4e", 0, 0.1542, 0.25], ["Al", "8f", 0.2362, 0.08, 0.8419], ["Ge", "4e", 0, 0.6947, 0.25], ["O", "8f", 0.0779, 0.3739, 0.0439], ["O", "8f", 0.1354, 0.2117, 0.698], ["O", "8f", 0.179, 0.0229, 0.0849]], "relaxed_in": "r²SCAN", "starting_structure": "a calculated one from the Alexandria database"}, "values": {"host_band_gap_eV": 5.61, "stable_charges": [1], "further_charges_may_be_stable": true, "transition_levels": [], "formation_energy_with_fermi_level_at_valence_band_top_eV": {"+1": -2.96}, "formation_energy_with_fermi_level_in_mid_gap_eV": -0.15, "growth_for_these_energies": {"favours_the_defect": "most", "chemical_potentials_from_elements_at_0_K_eV": {"Si": -3.76, "Al": -3.99}, "in_equilibrium_with": ["the phases into which the crystal would decompose, in its place", "elemental Ge", "solid SrAl₁₂O₁₉ from the Materials Project", "solid Sr₂Al₂GeO₇ (structure by analogy)", "solid Sr₃Al₂Ge₄O₁₄ from our own calculations", "solid Sr₂Al₂SiO₇ from the Materials Project"]}}, "ground_state": {"method": "r²SCAN", "program": "our DFT code", "energy_above_hull_meV_per_atom": 60, "magnetic_order": "none"}, "notes_on_the_results": {"notes": ["Aligned by the mean electrostatic potential, HSE06's valence-band top lies 0.83 eV below r²SCAN's, and its conduction-band bottom 0.29 eV above r²SCAN's, whose gap is 4.49 eV with the supercell's settings. Unless it is said below, a deep level stays put while those edges move, so its depth changes by that edge's shift.", "At a charge of +1, it has 4 O at 1.64 Å, where Al had 4 O at 1.76 Å. At a charge of −1, it has 4 O at 1.57 to 1.67 Å, where Al had 4 O at 1.76 Å, and 2 O atoms have moved 0.8 to 1.0 Å off their sites.", "These energies put the crystal 60 meV per atom above its competing phases of other formulas, so it is taken as level with them, which narrows the chemical potentials' range or fixes them.", "The following capture's numbers are only for information, and aren't settled, since the energy of one of its two charges isn't. At a charge of −1 the defect can capture a hole from the valence-band top, which frees 4.44 eV. The atoms then move, by 4.7 amu^½ Å in mass-weighted distance, and give 1.60 eV to phonons, so the emission peaks at 2.84 eV. Of that relaxation, 0.35 eV is the correction for the cell's size, mostly for the ions' polarisation beyond it. The motion and its forces are only those within the cell. By the forces that set off that motion, the phonons' mean energy is 56 meV, and so the Huang–Rhys factor is 28. That makes the band 0.71 eV wide at half its height in the cold, and 0.79 eV at 300 K. The two states' parabolas cross 1.3 eV up, which is the classical barrier to capture without light. Any error in HSE06's gap passes into these energies. This capture is at the level (0/−1), 4.44 eV above the valence-band top and 1.17 eV below the conduction-band bottom. That isn't among the levels above, since the state at a charge of 0 misses being stable by 0.17 eV where it comes nearest. In that state, with one unpaired electron and 84% of the atoms' spin on one Ge and two O, it has 4 O at 1.60 to 1.65 Å, where Al had 4 O at 1.76 Å.", "At a charge of −1, but for the move of the conduction-band bottom to HSE06's, electrons are bound hardly more deeply than in the perfect crystal, if at all, and may lie on the host. So that charge isn't counted. Whether a charge more negative than +1 is stable isn't known, since that turns on an energy that this method can't give.", "These numbers aren't settled, and are only for information. With the Fermi level at the valence-band top, the formation energy came out at 1.82 eV at a charge of 0 and 6.26 eV at −1. Counted from the valence-band top, the runs put the level (+1/−1) at 4.61 eV.", "O₂ is taken as no richer than at 1000 K and 1 bar, and all else is at 0 K. With the Fermi level less than 2.96 eV above the valence-band top its energy is below zero, so it would form until it had pushed the Fermi level back. No growth is in equilibrium with so unstable a crystal. Its own atoms' chemical potentials are on average 0.06 eV higher than those that are used, and one element's may be many times that, which would shift the formation energies, but not the levels.", "Only the nearest neighbours are listed, so longer bonds may be left out. HSE06 often makes so wide a gap too narrow, by a few tenths of an eV or, in the widest, by over 2 eV, so levels may lie further from one edge or both than is given, and one just inside the true gap may be missed. The edges' error also passes into the formation energies of charged states, and of those with a shallow or localised carrier."], "on_the_method": {"known_error": "Twenty donors' levels were 0.15 eV from measured ones on average, but the seven deeper than 0.1 eV were 0.4 off and the worst 1.4; formation energies were 0.5 eV off for Schottky and Frenkel pairs, nearly all in halides, and a like calculation of neutral oxygen vacancies was 0.8 eV off."}}, "run_times": {"this_property": ["Our DFT code, r²SCAN single point (20 atoms, 36 k-points): 25 s on 4 vCPUs (Intel Xeon).", "Our DFT code, HSE06 single point (20 atoms, 24 k-points): 62 s on 16 vCPUs (Intel Xeon).", "Our DFT code, r²SCAN single point with band energies (20 atoms, 75 k-points, bands at 4 k-points): 32 s on 4 vCPUs (Intel Xeon).", "Our DFT code, r²SCAN DFPT Γ-point phonons, permittivity and Born charges with their ground state (20 atoms, 36 k-points, further k-points of its own for the field's response): 82 s on 16 vCPUs (Intel Xeon).", "pydefect, finite-size charge corrections, 12 runs: 2 to 3 s each on 4 vCPUs (AMD EPYC), summing to 27 s.", "Its runs, timed or not, include those on the perfect crystal, and any on an element, but not those behind its hull of competing phases."]}}